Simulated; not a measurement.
{"formula": "Zr5Si3", "space_group": "P6_3/mcm", "property": "surface energy and work function", "of": {"face": "(1 0 -1 1)", "terminations": ["Si, with Zr at 0.12 Å beneath it as cut", "2 Zr, with Si at 0.60 Å beneath it as cut"]}, "method": {"name": "r²SCAN on a slab", "program": "dft", "known_error": "In our r²SCAN tests, work functions were 0.2 eV too low on average and up to 0.7 (37 faces of 16 crystals), and five elements' mean surface energies within 21% of measurement; compounds' are untested."}, "notes": ["The surface stress is rough: in our test on one face of a metal, it went from 0.8 to 1.9 N/m with the mesh and the thickness.", "The cut breaks 25.3 Zr–Zr (2.79 to 3.52 Å) and 23.9 Zr–Si (2.73 to 2.99 Å) bonds per nm², for the two new faces together.", "The slab's two sides differ, so its energy and stress are their means, and any pair of numbers is in the order of the terminations.", "The slab is bare and stoichiometric. A learned potential (PET-OMat) chose its cut and starting positions, from which r²SCAN relaxed it, with its middle held. A reconstruction may have been missed, and no other thickness was tried."], "structure": {"cell": {"a": 7.997, "c": 5.573}, "sites": [["Zr", "4d", "1/3", "2/3", 0], ["Zr", "6g", 0.2543, 0, 0.25], ["Si", "6g", 0.6112, 0, 0.25]], "relaxed_in": "r²SCAN", "starting_structure": "a measured one from the Crystallography Open Database", "slab": {"atoms": 48, "thickness_A": 13.0, "surface_cell": {"a": 8.0, "b": 9.75, "gamma": 65.8}}}, "values": {"mean_surface_energy_J_per_m2": 2.1, "work_function_eV": [3.42, 3.27], "mean_tensile_surface_stress_averaged_over_directions_N_per_m": 1.7, "outer_atoms_move_out_from_slab_middle_A": [{"Si": -0.42}, {"Zr": {"least": -0.43, "greatest": -0.27}}]}, "ground_state": {"method": "r²SCAN", "program": "dft", "energy_above_hull_meV_per_atom": 22, "magnetic_order": "none"}, "notes_on_the_results": {"notes": ["Another cut of this face gives 2.07 J/m²."]}, "run_times": {"this_property": ["The learned potential PET-OMat, screening and relaxations of candidate slabs, 3 runs (at most 112 atoms): from 47 s (1 face) to 2.4 min (11 faces) on 16 vCPUs, summing to 4.2 min.", "r²SCAN relaxation in a fixed cell, 5 runs (cell with vacuum): from 2.1 min (32 atoms, 25 k-points, 5 steps) to 16 min (48 atoms, 20 k-points, 6 steps) on 16 vCPUs, summing to 38 min.", "r²SCAN single point, 9 runs: from 7 s (16 atoms, 588 k-points) to 2.0 min (48 atoms, 42 k-points, cell with vacuum) on 16 vCPUs (AMD EPYC), summing to 8.3 min.", "Together these used 14 vCPU-hours.", "These runs were for 5 cuts of its faces together."]}}